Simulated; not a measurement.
{"formula": "MgMnSn", "space_group": "Pnma", "property": "electric field gradients and quadrupole couplings", "method": {"name": "r²SCAN", "program": "dft", "known_error": "In our tests on 74 crystals, none a known magnet or with a U, 83 quadrupole couplings lay typically 10% from the measured ones, but small ones can be far off, and in four salts with nearly degenerate d orbitals Fe's Mössbauer splittings were mostly 1.6 to 3 times too large."}, "notes": ["The gradients are for atoms at rest. Vzz is the tensor's principal value of largest size. A coupling is the size of eQVzz/h, for the isotope's tabulated quadrupole moment Q (Stone, IAEA, INDC(NDS)-0833, 2021).", "Spin–orbit coupling is left out, which can move the gradients at and beside Sn. In our tests it moved some heavy elements' by next to nothing, and Bi's in Bi₂Se₃ by over half.", "The gradients are those of the magnetic state, whose order, uneven filling of the orbitals or slight distortion can give a site a gradient or an asymmetry that the structure's symmetry forbids. Where it makes a site's atoms differ, the largest is given. An NQR line leaves out the hyperfine field of that order, which would split it.", "The remaining notes are on the crystal's structure and ground state.", "r²SCAN can give a metal moments that are too large, or that the real one lacks, and can choose the wrong order.", "r²SCAN's large moments on Mn made several metals' volumes over 5% too large in our tests."], "caution": "Some of these results are doubtful; see the notes after them.", "structure": {"cell": {"a": 7.426, "b": 4.258, "c": 8.088}, "sites": [["Mg", "4c", -0.0369, 0.25, 0.1862], ["Mn", "4c", 0.3791, 0.25, 0.94], ["Sn", "4c", 0.2503, 0.25, 0.6216]], "relaxed_in": "r²SCAN", "starting_structure": "a guess, made by putting other elements into a known structure and scaling its cell"}, "values": {"sites": {"Mg": {"Vzz_1e21_V_per_m2": -0.49, "asymmetry": 0.64, "isotope": "25Mg", "quadrupole_coupling_size_MHz": 2.37, "highest_NQR_line_MHz": 0.664}, "Mn": {"Vzz_1e21_V_per_m2": -1.19, "asymmetry": 0.84, "Vzz_axis": "towards a neighbouring Sn", "isotope": "55Mn", "quadrupole_coupling_size_MHz": 9.46, "highest_NQR_line_MHz": 2.57}, "Sn": {"Vzz_1e21_V_per_m2": -7.28, "asymmetry": 0.91}}}, "ground_state": {"method": "r²SCAN", "program": "dft", "energy_above_hull_meV_per_atom": 49, "magnetic_order": "antiferromagnetic"}, "notes_on_the_results": {"notes": ["By Löwdin's projections, Mn's d orbitals hold 5.56 electrons, and dxy + dx²−y² − (dxz + dyz)/2 − dz² is −0.03, with z along the axis of Vzz. These counts move charge from anions to cations, so they compare only between sites with like neighbours, and to about 0.03 electron. A positive imbalance makes Vzz more positive, but uneven p orbitals, which aren't counted, often outweigh it.", "At Mg and Sn, a coarser mesh of k-points may change the gradient by up to a quarter, or by 0.04 × 10²¹ V/m² where it is small.", "Where the asymmetry is near 1, Vzz's sign and axis say little.", "The remaining notes are on the crystal's structure and ground state.", "The crystal lies 49 meV per atom above another structure of this formula, one built by analogy with a form of MgMnGe, in space group P4/nmm.", "In its magnetic order, a distortion strains the crystal by up to 1.0% and shifts atoms by up to 0.04 Å, which is averaged out in the structure that is given."]}, "run_times": {"this_property": ["r²SCAN single point with electric field gradients, 2 runs (24 atoms, spin-polarised): 57 s (360 k-points) and 66 s (192 k-points) on 16 vCPUs (AMD EPYC).", "r²SCAN single point (24 atoms, 192 k-points, spin-polarised): 2.2 min on 16 vCPUs (Intel Xeon).", "Together these used 67 vCPU-minutes."]}}